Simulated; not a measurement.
{"formula": "La3Y", "space_group": "R-3m", "property": "orbital make-up of the electronic states", "method": {"name": "r²SCAN, with Löwdin's projections of the states", "program": "our DFT code", "known_error": "In our tests on 61 crystals, our DFT code and VASP agreed within 0.05 eV on a centre and 1 point on a share nine times in ten, but another choice of orbitals often changes a share by 10 to 60% of itself, and typically moves a centre by 0.1 eV, or by 0.3 for an early metal's d and 0.7 for a metal's p."}, "notes": ["Our DFT code projects the states on free atoms' orbitals, made orthogonal by Löwdin's method, and our own script averages over energy, so counts and shares are approximate.", "The remaining notes are on the crystal's structure and ground state.", "r²SCAN can give a metal moments that are too large, or that the real one lacks, and can choose the wrong order."], "structure": {"cell": {"a": 3.766, "c": 36.443}, "sites": [["La", "3a", 0, 0, 0], ["La", "6c", 0, 0, 0.2489], ["Y", "3b", 0, 0, 0.5]], "relaxed_in": "r²SCAN", "starting_structure": "a calculated one from the Alexandria database"}, "values": {"filled_shells": null, "shares_at_the_fermi_level_percent": null}, "ground_state": {"method": "r²SCAN", "program": "our DFT code", "energy_above_hull_meV_per_atom": 4, "magnetic_order": "antiferromagnetic"}, "notes_on_the_results": {"notes": ["A run for this analysis departs from the ground state's: the energy differs by over 25 meV per atom and a moment differs by 0.54 μB. So one of the two isn't converged, or they are in different states. For that reason its figures, which follow, don't count as the crystal's values. Filled states per atom, of the shells that this analysis covers, with their centre, and in brackets their mean energies around the 10% and the 90% mark: La 5d, 2.3 electrons at −0.87 eV (−1.66 to −0.18); La 4f, 0.1 electrons at −0.52 eV (−1.24 to −0.06); Y 4d, 1.9 electrons at −0.77 eV (−1.69 to −0.16). Energies are from the Fermi level, and states are counted down to −12 eV, or −17 for La 5d and Y 4d. A shell may have gaps between its marks, and a little weight in a distant band can pull either one far out. The d shells of La and Y are wide enough to take in part of their neighbours' states, so their counts can be too high. The f shell of La is empty in the free atom, so what is counted in it is mixed in from other states, and depends much on the projection.", "A run for this analysis departs from the ground state's: the energy differs by over 25 meV per atom and a moment differs by 0.54 μB. So one of the two isn't converged, or they are in different states. For that reason its figures, which follow, don't count as the crystal's values. States at the Fermi level, per eV and per atom of each element: La 5d 0.910, La 4f 0.107 and Y 4d 0.872. So the states there are 64% La 5d, 8% La 4f, 20% Y 4d and 8% in other orbitals. The d shells of La and Y are wide enough to take in part of their neighbours' states, so their shares can be too high. The f shell of La is empty in the free atom, so its share depends much on the projection. All the states, of both spins, per eV and atom: 1.070 at the Fermi level. Below it they average 1.447 over 0.3 eV and 1.537 over 1.5 eV, and above it 1.620 and 1.709. Within 1.5 eV of the Fermi level, and averaged over about 0.1 eV, that density is highest (2.04) at +1.05 eV. It is lowest (1.07) at the Fermi level."]}, "run_times": {"this_property": ["Our DFT code, r²SCAN single point with density of states, 4 runs (8 atoms, 20×20×20 k-mesh for the density of states, spin-polarised): from 5.9 min (11×11×11 k-mesh) to 14 min (16×16×16 k-mesh) on 16 vCPUs (Intel Xeon), summing to 36 min."]}}